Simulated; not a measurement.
{"formula": "Ca2[B3O3(OH)6](OH)·3H2O", "space_group": "P-1", "property": "elastic stiffness", "method": {"name": "r²SCAN, from the stresses under strains of about 1% with the atoms relaxed, at 0 K", "program": "dft", "known_error": "In our tests of r²SCAN on semiconductors and insulators without moments, the bulk modulus was typically 6% from the measured one (167 crystals), and the shear modulus 4%, mostly too high (57)."}, "notes": ["The constants are the independent ones, in Voigt's notation, with x along a and y in the plane of a and b.", "The first three moduli are a polycrystal's, as Hill's means of Reuss's and Voigt's bounds, and they give the sound speeds and the Debye temperature. The hydrostatic bulk modulus is a single crystal's, in the limit of zero pressure. The minimum conductivity is Cahill's estimate of what vibrations alone would carry in the same solid fully disordered, at high temperature, and isn't the crystal's.", "An elastically stable crystal can still have unstable vibrations.", "The remaining notes are on the crystal's structure and ground state.", "The gap in r²SCAN is typically 20 to 30% too narrow, by our tests."], "values": {"bulk_modulus_GPa": 53.0, "shear_modulus_GPa": 30.2, "young_modulus_GPa": 76.1, "poisson_ratio": 0.26, "elastically_stable": true, "elastic_constants_GPa": {"C11": 85.9, "C12": 28.9, "C13": 28.0, "C22": 104, "C23": 27.1, "C33": 126, "C44": 25.6, "C55": 28.4, "C66": 26.9, "C14": -3.0, "C15": -9.1, "C16": -3.3, "C24": -4.5, "C25": 2.3, "C26": -4.8, "C34": 1.0, "C35": 6.9, "C36": 1.7, "C45": 0.8, "C46": -2.7, "C56": -3.4}, "density_g_per_cm3": 2.25, "hydrostatic_bulk_modulus_GPa": 52.1, "bulk_modulus_bounds_GPa": [52.1, 53.8], "shear_modulus_bounds_GPa": [28.7, 31.7], "universal_anisotropy_index": 0.55, "bulk_over_shear_modulus": 1.75, "young_moduli_along_x_y_z_GPa": [69.4, 90.0, 110], "linear_compressibilities_along_x_y_z_per_TPa": [8.32, 6.26, 4.61], "longitudinal_sound_speed_km_per_s": 6.44, "transverse_sound_speed_km_per_s": 3.67, "mean_sound_speed_km_per_s": 4.07, "debye_temperature_K": 608, "minimum_lattice_thermal_conductivity_W_per_m_K": 1.9}, "structure": {"cell": {"a": 7.268, "b": 7.929, "c": 9.824, "alpha": 107.53, "beta": 110.82, "gamma": 94.74}, "sites": [["Ca", "2i", 0.0819, 0.3852, 0.328], ["Ca", "2i", 0.2418, 0.4187, 0.9652], ["H", "2i", 0.0055, 0.2464, 0.5981], ["H", "2i", 0.0764, 0.0432, 0.3771], ["H", "2i", 0.1277, 0.1302, 0.0834], ["H", "2i", 0.1504, 0.9344, 0.6488], ["H", "2i", 0.3072, 0.4933, 0.6897], ["H", "2i", 0.3379, 0.6475, 0.6272], ["H", "2i", 0.3588, 0.75, 0.9431], ["H", "2i", 0.3344, 0.0621, 0.9993], ["H", "2i", 0.3735, 0.9946, 0.572], ["H", "2i", 0.3946, 0.0705, 0.8586], ["H", "2i", 0.4134, 0.5945, 0.2983], ["H", "2i", 0.4366, 0.2966, 0.7764], ["H", "2i", 0.4679, 0.2724, 0.4607], ["B", "2i", 0.135, 0.7835, 0.0281], ["B", "2i", 0.1903, 0.7369, 0.2876], ["B", "2i", 0.3561, 0.029, 0.2876], ["O", "2i", 0.0017, 0.68, 0.3056], ["O", "2i", 0.0117, 0.869, 0.6059], ["O", "2i", 0.0812, 0.2405, 0.0706], ["O", "2i", 0.1427, 0.6694, 0.1214], ["O", "2i", 0.2168, 0.6988, 0.9102], ["O", "2i", 0.2342, 0.548, 0.609], ["O", "2i", 0.2408, 0.9692, 0.1186], ["O", "2i", 0.2581, 0.932, 0.3593], ["O", "2i", 0.3325, 0.6317, 0.3595], ["O", "2i", 0.3646, 0.2239, 0.3536], ["O", "2i", 0.3778, 0.1422, 0.9522], ["O", "2i", 0.4361, 0.0077, 0.6821], ["O", "2i", 0.4476, 0.4259, 0.8205]], "relaxed_in": "r²SCAN", "starting_structure": "a measured one from the Crystallography Open Database"}, "ground_state": {"method": "r²SCAN", "program": "dft", "energy_above_hull_meV_per_atom": 2, "magnetic_order": "none"}, "run_times": {"this_property": ["r²SCAN relaxation in a fixed cell for the elastic constants, 13 runs (62 atoms, 45 k-points): from 26 s (4 steps) to 50 s (7 steps) on 16 vCPUs (AMD EPYC), summing to 9.2 min."]}}